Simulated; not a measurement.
{"formula": "CeFeI6", "space_group": "P-31m", "property": "band gap", "method": {"name": "HSE06, without phonons or spin–orbit coupling, but for the values that name the coupling", "program": "dft", "known_error": "In our tests on 44 magnetic insulators of 3d metals, HSE06 missed the measured gap, mostly an edge of absorption, by 0.7 eV on average, and was usually too wide."}, "notes": ["Whether the gap is direct is judged in the zone of the magnetic cell, which is twice as large as the crystal's primitive cell and folds its bands.", "That is with the moments along c, and is only an estimate, since a magnet's band edges may be other states in the two methods.", "The remaining notes are on the crystal's structure and ground state.", "r²SCAN leaves the 4f electron of trivalent Ce at the Fermi level, which can make an insulator a metal. A partly filled 4f shell has several states in r²SCAN, and a calculation can end in one that is up to 0.1 eV per atom above the lowest.", "r²SCAN+U+rVV10 can choose the wrong magnetic order, or give one to a crystal that really has none."], "caution": "The crystal's structure or ground state is in some doubt; see the notes after the results.", "values": {"band_gap_eV": 1.55, "gap_type": "indirect, but nearly direct", "least_direct_gap_eV": 1.57, "band_gap_with_spin_orbit_eV": 1.49, "sizes_of_the_largest_moments_within_atomic_spheres_μB": {"Fe": 3.67}}, "structure": {"cell": {"a": 7.257, "c": 6.972}, "sites": [["Ce", "1a", 0, 0, 0], ["Fe", "1b", 0, 0, 0.5], ["I", "6k", 0.3253, 0, 0.2674]], "relaxed_in": "r²SCAN+U+rVV10 (U = 2.5 eV on Fe)", "starting_structure": "a calculated one from the Alexandria database"}, "ground_state": {"method": "r²SCAN+U+rVV10", "program": "dft", "energy_above_hull_meV_per_atom": 45, "band_gap_eV": 0.75, "band_gap_with_spin_orbit_eV": 0.69, "magnetic_order": "antiferromagnetic"}, "notes_on_the_results": {"notes": ["The gap with spin–orbit coupling is HSE06's, less the 0.06 eV that the coupling takes from the gap in r²SCAN+U+rVV10 on this structure.", "The remaining notes are on the crystal's structure and ground state.", "The crystal's relaxation began in space group C2/m with 8 atoms in the primitive cell, and ended within 0.03 Å of the higher symmetry of space group P-31m.", "Its Ce comes out tetravalent, with no moment, which is doubtful in a compound without N, O, F or Cl: in our tests Ce was trivalent in all 30 such compounds that had a gap and a measured structure, though most of their formulas ask for that. So the real crystal, if it exists, may have moments on Ce, and then a narrower gap or none, whatever the method's usual error."]}, "run_times": {"this_property": ["HSE06 single point with band energies (16 atoms, 12 k-points, bands at 7 k-points, spin-polarised): 13 min on 32 vCPUs (Intel Xeon)."]}}